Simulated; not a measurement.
{"material": "amorphous Ti₀.₉Al₀.₁O₁.₉₅ on Ge", "family": "amorphous insulators on silicon, germanium and other cubic channels", "design": {"channel": "Ge", "host": "Ti", "guest": "Al", "share": 0.1, "nitrogen": 0}, "what": "one periodic stack of amorphous Ti₀.₉Al₀.₁O₁.₉₅ and Ge(001), with two interfaces", "formula": "Al4Ti39Ge88O100", "method": "A stack is periodic, with two abrupt interfaces on Ge(001), and has no native oxide, interlayer, hydrogen or fixed charge. The insulator has just enough extra anions to take the electrons of the faces' cut bonds. The insulator was melted and quenched between the faces by the learned potential PET-MAD, with every mass set to 25 u, under restraints that keep the channel whole, its back bonds free of anions, the anions apart and the film unpolarised. Then r²SCAN relaxed it for up to about eight steps at one k-point, with the channel's inner planes held, and lined up the two sides by the potentials at their atoms. The insulator's edges are medians over 6 cells of the glass alone, which PET-MAD quenched and r²SCAN relaxed. They are from PBE0 with 1/ε∞ of exact exchange, in one snapshot of PET-MAD's zero-point and 300 K vibrations. The channel's edges are HSE06's at r²SCAN's lattice, with the valence edge raised as spin–orbit coupling raises r²SCAN's. The code is our DFT code, but for the channel's lattice and spin–orbit shift and the glass's ε∞, which are VASP's.", "check_against_measurements": {"summary": "This method failed its check, against internal photoemission from one group on 12 channels and photoemission from seven groups on silicon. Between channels, a change in the insulator's conduction edge over the channel's valence edge was 0.68 eV off (root mean square), where 0.5 was allowed and predicting no change gives 0.70. A change of insulator was 0.69 eV off for electrons, against 0.64, and 0.87 for holes, against 0.92. Without silica, both were about twice as far off as predicting no change. Against internal photoemission, the conduction edges of insulators other than silica lay 0.5 eV too low on silicon, on average, and 0.5 eV too high on germanium. Barriers for holes were 0.7 eV too high on average, and Al₂O₃'s and HfO₂'s on silicon 0.9 to 2.3 eV too high. Nine of the alloy channels weren't compared, SiGe among them. The channel's gap, which the barrier for electrons subtracts, is unchecked, as are the density, the permittivity and the bonds.", "properties": {}}, "caveats": ["The potential feels no long-range field, and it sets where the ions near the interface end up, and so the interface's dipole. Melting eight pairs again in r²SCAN moved their mean barriers by up to 0.7 eV, and the standard errors leave that out.", "A stack has a gap if r²SCAN gives it over 0.3 eV at its one k-point. The others are averaged in, and the mean is unsound if they are the majority.", "By our own rule, a cell is partly crystallised if its cations' strongest Bragg peak is over half a perfect crystal's. Glassy ones have 0.15 to 0.4 of it, and some lie between.", "The hybrid's gaps of these glasses can miss those of real films by about 2 eV either way. Silica's is 9.9 eV against a measured 8.9 (Afanas'ev and Stesmans, 2000)."], "this_stack": {"electron_barrier_ev": 1.077, "hole_barrier_ev": 3.062, "r2scan_gap_at_one_k_point_ev": 0.399}, "mean_of_all_stacks": {"electron_barrier_ev": 1.096, "hole_barrier_ev": 3.04, "percent_with_a_gap": 100.0}, "partly_crystallised": false, "strongest_bragg_peak_of_the_cations": 0.217, "mean_atom_of_the_channel_faces": {"bonds_to_insulator_anions": 2.062, "bonds_to_insulator_cations": 0.062, "bonds_along_the_face": 0.0, "share_with_under_four_bonds": 0.125}, "largest_force_left_ev_angstrom": 0.185, "quench_ps": 14.4, "structure_from_learned_potential": {"lattice_angstrom": [[11.361, 0.0, 0.0], [0.0, 11.361, 0.0], [0.0, 0.0, 32.275]], "sites_fractional": [["Ge", 0.0568, 0.0595, 0.4457], ["Ge", 0.3484, 0.2377, 0.4623], ["Ge", 0.9937, 0.4811, 0.4309], ["Ge", 0.2868, 0.7728, 0.4377], ["Ge", 0.5131, 0.9609, 0.437], ["Ge", 0.7799, 0.269, 0.4336], ["Ge", 0.495, 0.4735, 0.4375], ["Ge", 0.7634, 0.7154, 0.4339], ["Ge", 0.1443, 0.3457, 0.4017], ["Ge", 0.3874, 0.1126, 0.4002], ["Ge", 0.125, 0.8837, 0.4013], ["Ge", 0.3811, 0.6196, 0.3957], ["Ge", 0.6304, 0.3684, 0.3909], ["Ge", 0.8934, 0.1146, 0.3958], ["Ge", 0.6321, 0.8456, 0.3913], ["Ge", 0.8905, 0.6169, 0.3861], ["Ge", 0.0029, 0.2541, 0.352], ["Ge", 0.2503, 0.0007, 0.3544], ["Ge", 0.0106, 0.759, 0.3514], ["Ge", 0.2445, 0.4937, 0.3549], ["Ge", 0.4971, 0.2444, 0.3523], ["Ge", 0.7504, 0.9964, 0.3539], ["Ge", 0.495, 0.7418, 0.3492], ["Ge", 0.7493, 0.4992, 0.3489], ["Ge", 0.125, 0.125, 0.308], ["Ge", 0.375, 0.375, 0.308], ["Ge", 0.125, 0.625, 0.308], ["Ge", 0.375, 0.875, 0.308], ["Ge", 0.625, 0.125, 0.308], ["Ge", 0.875, 0.375, 0.308], ["Ge", 0.625, 0.625, 0.308], ["Ge", 0.875, 0.875, 0.308], ["Ge", 0.0, 0.0, 0.264], ["Ge", 0.25, 0.25, 0.264], ["Ge", 0.0, 0.5, 0.264], ["Ge", 0.25, 0.75, 0.264], ["Ge", 0.5, 0.0, 0.264], ["Ge", 0.75, 0.25, 0.264], ["Ge", 0.5, 0.5, 0.264], ["Ge", 0.75, 0.75, 0.264], ["Ge", 0.125, 0.375, 0.22], ["Ge", 0.375, 0.125, 0.22], ["Ge", 0.125, 0.875, 0.22], ["Ge", 0.375, 0.625, 0.22], ["Ge", 0.625, 0.375, 0.22], ["Ge", 0.875, 0.125, 0.22], ["Ge", 0.625, 0.875, 0.22], ["Ge", 0.875, 0.625, 0.22], ["Ge", 0.0, 0.25, 0.176], ["Ge", 0.25, 0.0, 0.176], ["Ge", 0.0, 0.75, 0.176], ["Ge", 0.25, 0.5, 0.176], ["Ge", 0.5, 0.25, 0.176], ["Ge", 0.75, 0.0, 0.176], ["Ge", 0.5, 0.75, 0.176], ["Ge", 0.75, 0.5, 0.176], ["Ge", 0.125, 0.125, 0.132], ["Ge", 0.375, 0.375, 0.132], ["Ge", 0.125, 0.625, 0.132], ["Ge", 0.375, 0.875, 0.132], ["Ge", 0.625, 0.125, 0.132], ["Ge", 0.875, 0.375, 0.132], ["Ge", 0.625, 0.625, 0.132], ["Ge", 0.875, 0.875, 0.132], ["Ge", 0.0016, 0.0036, 0.0867], ["Ge", 0.2591, 0.2415, 0.0896], ["Ge", 0.9981, 0.5033, 0.0856], ["Ge", 0.2491, 0.7517, 0.0866], ["Ge", 0.4995, 0.0019, 0.0854], ["Ge", 0.7443, 0.2549, 0.0868], ["Ge", 0.5088, 0.4942, 0.0887], ["Ge", 0.7534, 0.7432, 0.0856], ["Ge", 0.1394, 0.3748, 0.0505], ["Ge", 0.3668, 0.1177, 0.0392], ["Ge", 0.1281, 0.8799, 0.0415], ["Ge", 0.3811, 0.6182, 0.048], ["Ge", 0.6327, 0.3855, 0.0389], ["Ge", 0.8799, 0.1403, 0.0443], ["Ge", 0.6312, 0.8741, 0.0422], ["Ge", 0.8684, 0.6178, 0.0357], ["Ge", 0.0251, 0.2599, 0.0031], ["Ge", 0.2109, 0.0243, 0.987], ["Ge", 0.9805, 0.7772, 0.9977], ["Ge", 0.2709, 0.4817, 0.0045], ["Ge", 0.4741, 0.2765, 0.9987], ["Ge", 0.7799, 0.9883, 0.0028], ["Ge", 0.4924, 0.7466, 0.0033], ["Ge", 0.7215, 0.5319, 0.9779], ["O", 0.1844, 0.5694, 0.9736], ["O", 0.5162, 0.0172, 0.5563], ["O", 0.0253, 0.5725, 0.4736], ["O", 0.9584, 0.852, 0.6202], ["O", 0.5411, 0.7797, 0.6889], ["O", 0.3964, 0.8711, 0.4573], ["Ti", 0.4394, 0.9013, 0.6941], ["Ti", 0.5395, 0.9032, 0.8593], ["Ti", 0.9606, 0.6462, 0.8604], ["O", 0.0971, 0.2163, 0.9005], ["O", 0.4433, 0.565, 0.8962], ["O", 0.8048, 0.7708, 0.6779], ["O", 0.067, 0.7417, 0.5449], ["Ti", 0.1272, 0.6282, 0.5121], ["O", 0.2609, 0.6815, 0.899], ["O", 0.0371, 0.5725, 0.8174], ["O", 0.1019, 0.9035, 0.6819], ["Ti", 0.0843, 0.0035, 0.8108], ["O", 0.3706, 0.3842, 0.9754], ["Al", 0.0537, 0.391, 0.9108], ["O", 0.6792, 0.1867, 0.7596], ["O", 0.883, 0.8912, 0.9788], ["Ti", 0.7331, 0.7155, 0.8963], ["O", 0.0062, 0.6406, 0.6599], ["O", 0.6986, 0.0555, 0.9624], ["Ti", 0.9407, 0.1718, 0.8838], ["O", 0.0348, 0.3836, 0.6617], ["O", 0.6966, 0.8405, 0.8436], ["Ti", 0.1591, 0.8429, 0.7433], ["O", 0.2924, 0.4216, 0.8154], ["O", 0.9619, 0.0003, 0.484], ["O", 0.5981, 0.3901, 0.7322], ["O", 0.9359, 0.3514, 0.8765], ["O", 0.0834, 0.7647, 0.8662], ["O", 0.5694, 0.4746, 0.8032], ["O", 0.8712, 0.7115, 0.802], ["Ti", 0.6835, 0.7641, 0.7127], ["O", 0.5331, 0.0088, 0.7203], ["Ti", 0.428, 0.3311, 0.6208], ["O", 0.7767, 0.209, 0.8981], ["O", 0.617, 0.0007, 0.4755], ["O", 0.9321, 0.5325, 0.7346], ["Ti", 0.7921, 0.2476, 0.5455], ["O", 0.637, 0.2248, 0.5617], ["Ti", 0.99, 0.6446, 0.7681], ["O", 0.7088, 0.8714, 0.7551], ["Ti", 0.6695, 0.3806, 0.6784], ["O", 0.9913, 0.7864, 0.7337], ["O", 0.6742, 0.0165, 0.6319], ["O", 0.7791, 0.0333, 0.7967], ["Ti", 0.2326, 0.3497, 0.547], ["O", 0.3075, 0.0956, 0.9497], ["O", 0.1932, 0.8662, 0.8005], ["O", 0.5718, 0.5092, 0.9609], ["O", 0.7139, 0.2816, 0.4836], ["O", 0.094, 0.0104, 0.751], ["Ti", 0.8151, 0.954, 0.4969], ["O", 0.1531, 0.2002, 0.7062], ["O", 0.7468, 0.6128, 0.4741], ["Ti", 0.2524, 0.5433, 0.775], ["Ti", 0.9879, 0.8668, 0.5667], ["O", 0.1468, 0.9559, 0.9381], ["Ti", 0.3407, 0.2626, 0.8323], ["O", 0.7367, 0.6727, 0.9502], ["O", 0.237, 0.2621, 0.4993], ["O", 0.7926, 0.4356, 0.9416], ["Ti", 0.7835, 0.4083, 0.8878], ["O", 0.7584, 0.3105, 0.8176], ["O", 0.5313, 0.9717, 0.8066], ["Ti", 0.0259, 0.8903, 0.9049], ["Ti", 0.7932, 0.1081, 0.648], ["O", 0.553, 0.4134, 0.6432], ["Ti", 0.5234, 0.0384, 0.6116], ["Ti", 0.6132, 0.3175, 0.7901], ["Ti", 0.0205, 0.1584, 0.5794], ["O", 0.8595, 0.169, 0.5999], ["O", 0.0934, 0.1276, 0.9877], ["O", 0.5403, 0.2536, 0.9473], ["Al", 0.4187, 0.7222, 0.907], ["O", 0.4619, 0.1793, 0.6248], ["O", 0.6217, 0.386, 0.8841], ["Ti", 0.724, 0.4588, 0.4928], ["O", 0.4812, 0.2411, 0.8057], ["Ti", 0.9434, 0.5056, 0.6797], ["Ti", 0.5033, 0.4197, 0.9181], ["Ti", 0.0563, 0.0514, 0.693], ["Ti", 0.6259, 0.0241, 0.7669], ["Ti", 0.3071, 0.5085, 0.8666], ["O", 0.7794, 0.4173, 0.5417], ["O", 0.2427, 0.6979, 0.4826], ["O", 0.1912, 0.4508, 0.8965], ["O", 0.4229, 0.9446, 0.6405], ["Ti", 0.9644, 0.7901, 0.6727], ["O", 0.2944, 0.3454, 0.6508], ["O", 0.1587, 0.6693, 0.7538], ["O", 0.562, 0.4744, 0.4867], ["O", 0.1798, 0.4963, 0.538], ["O", 0.3898, 0.3566, 0.8789], ["O", 0.2022, 0.207, 0.798], ["O", 0.7236, 0.2349, 0.6706], ["O", 0.9578, 0.2343, 0.5355], ["O", 0.0092, 0.3515, 0.9608], ["Al", 0.2388, 0.7734, 0.8474], ["O", 0.5714, 0.0357, 0.8883], ["O", 0.9617, 0.1427, 0.8288], ["O", 0.5717, 0.7677, 0.8967], ["O", 0.3841, 0.8347, 0.8647], ["O", 0.2832, 0.6357, 0.8235], ["O", 0.3684, 0.3823, 0.4421], ["O", 0.4159, 0.7749, 0.9588], ["O", 0.6641, 0.625, 0.7376], ["O", 0.1594, 0.4215, 0.7501], ["O", 0.7917, 0.4747, 0.6653], ["O", 0.7622, 0.0955, 0.5201], ["O", 0.3779, 0.3642, 0.5682], ["Ti", 0.8366, 0.1903, 0.7903], ["O", 0.8434, 0.8672, 0.5419], ["O", 0.8604, 0.4048, 0.4489], ["Ti", 0.5428, 0.5331, 0.754], ["O", 0.1457, 0.2742, 0.5883], ["O", 0.0571, 0.0133, 0.5626], ["Ti", 0.8078, 0.8635, 0.8051], ["O", 0.3042, 0.8578, 0.7203], ["O", 0.897, 0.0423, 0.686], ["O", 0.0494, 0.7571, 0.9483], ["O", 0.4717, 0.1925, 0.4908], ["O", 0.0127, 0.559, 0.9053], ["O", 0.9317, 0.0215, 0.9033], ["Ti", 0.1483, 0.2781, 0.6528], ["Al", 0.1366, 0.6356, 0.9288], ["O", 0.074, 0.1311, 0.64], ["O", 0.3205, 0.1344, 0.8649], ["O", 0.7903, 0.5756, 0.8712], ["O", 0.3868, 0.5593, 0.7453], ["Ti", 0.2118, 0.0969, 0.9034], ["O", 0.8789, 0.7832, 0.8897], ["O", 0.9511, 0.244, 0.7561], ["Ti", 0.6447, 0.1433, 0.9215], ["Ti", 0.1162, 0.2724, 0.7571], ["Ti", 0.5868, 0.1199, 0.5207], ["O", 0.9611, 0.9169, 0.8158], ["O", 0.8134, 0.8489, 0.4533], ["O", 0.136, 0.9872, 0.8657]]}, "structure_after_r2scan": {"lattice_angstrom": [[11.361, 0.0, 0.0], [0.0, 11.361, 0.0], [0.0, 0.0, 32.275]], "sites_fractional": [["Ge", 0.0583, 0.0652, 0.4475], ["Ge", 0.3389, 0.2433, 0.4665], ["Ge", 0.9816, 0.4939, 0.4353], ["Ge", 0.2726, 0.772, 0.4386], ["Ge", 0.4899, 0.9629, 0.4371], ["Ge", 0.7718, 0.2752, 0.4345], ["Ge", 0.4875, 0.4761, 0.4395], ["Ge", 0.7552, 0.7268, 0.4381], ["Ge", 0.1265, 0.3675, 0.3984], ["Ge", 0.3742, 0.1225, 0.4008], ["Ge", 0.1179, 0.8876, 0.4025], ["Ge", 0.3776, 0.6242, 0.3977], ["Ge", 0.6227, 0.3729, 0.3925], ["Ge", 0.8874, 0.1166, 0.4001], ["Ge", 0.6239, 0.8535, 0.3929], ["Ge", 0.8817, 0.6287, 0.3879], ["Ge", 0.998, 0.2488, 0.353], ["Ge", 0.2471, 0.9987, 0.3544], ["Ge", 0.0115, 0.7602, 0.3517], ["Ge", 0.2486, 0.4977, 0.3544], ["Ge", 0.4958, 0.2444, 0.3526], ["Ge", 0.7499, 0.9982, 0.3548], ["Ge", 0.4952, 0.7417, 0.3499], ["Ge", 0.749, 0.4994, 0.3501], ["Ge", 0.125, 0.125, 0.308], ["Ge", 0.375, 0.375, 0.308], ["Ge", 0.125, 0.625, 0.308], ["Ge", 0.375, 0.875, 0.308], ["Ge", 0.625, 0.125, 0.308], ["Ge", 0.875, 0.375, 0.308], ["Ge", 0.625, 0.625, 0.308], ["Ge", 0.875, 0.875, 0.308], ["Ge", 0.0, 0.0, 0.264], ["Ge", 0.25, 0.25, 0.264], ["Ge", 0.0, 0.5, 0.264], ["Ge", 0.25, 0.75, 0.264], ["Ge", 0.5, 0.0, 0.264], ["Ge", 0.75, 0.25, 0.264], ["Ge", 0.5, 0.5, 0.264], ["Ge", 0.75, 0.75, 0.264], ["Ge", 0.125, 0.375, 0.22], ["Ge", 0.375, 0.125, 0.22], ["Ge", 0.125, 0.875, 0.22], ["Ge", 0.375, 0.625, 0.22], ["Ge", 0.625, 0.375, 0.22], ["Ge", 0.875, 0.125, 0.22], ["Ge", 0.625, 0.875, 0.22], ["Ge", 0.875, 0.625, 0.22], ["Ge", 0.0, 0.25, 0.176], ["Ge", 0.25, 0.0, 0.176], ["Ge", 0.0, 0.75, 0.176], ["Ge", 0.25, 0.5, 0.176], ["Ge", 0.5, 0.25, 0.176], ["Ge", 0.75, 0.0, 0.176], ["Ge", 0.5, 0.75, 0.176], ["Ge", 0.75, 0.5, 0.176], ["Ge", 0.125, 0.125, 0.132], ["Ge", 0.375, 0.375, 0.132], ["Ge", 0.125, 0.625, 0.132], ["Ge", 0.375, 0.875, 0.132], ["Ge", 0.625, 0.125, 0.132], ["Ge", 0.875, 0.375, 0.132], ["Ge", 0.625, 0.625, 0.132], ["Ge", 0.875, 0.875, 0.132], ["Ge", 0.0016, 0.0032, 0.0874], ["Ge", 0.2569, 0.2426, 0.0904], ["Ge", 0.9945, 0.5052, 0.087], ["Ge", 0.2499, 0.7522, 0.0876], ["Ge", 0.4983, 0.0019, 0.0863], ["Ge", 0.7481, 0.2525, 0.0863], ["Ge", 0.5079, 0.4942, 0.0901], ["Ge", 0.7526, 0.7431, 0.0867], ["Ge", 0.1299, 0.3721, 0.0526], ["Ge", 0.3639, 0.1163, 0.0409], ["Ge", 0.1244, 0.8764, 0.0425], ["Ge", 0.3785, 0.6149, 0.0494], ["Ge", 0.6256, 0.3811, 0.0404], ["Ge", 0.8827, 0.1351, 0.0425], ["Ge", 0.6276, 0.8716, 0.0437], ["Ge", 0.863, 0.616, 0.0366], ["Ge", 0.0289, 0.2549, 0.0025], ["Ge", 0.2143, 0.0181, 0.992], ["Ge", 0.9741, 0.7748, 0.0014], ["Ge", 0.2596, 0.4829, 0.0087], ["Ge", 0.4627, 0.2783, 0.0033], ["Ge", 0.7732, 0.9849, 0.0049], ["Ge", 0.4915, 0.74, 0.0038], ["Ge", 0.702, 0.5288, 0.9849], ["O", 0.1711, 0.5774, 0.9808], ["O", 0.4963, 0.0124, 0.5603], ["O", 0.0108, 0.5728, 0.4808], ["O", 0.9385, 0.8469, 0.6268], ["O", 0.5027, 0.7621, 0.6952], ["O", 0.3776, 0.8731, 0.459], ["Ti", 0.4095, 0.8907, 0.6968], ["Ti", 0.5189, 0.9081, 0.8627], ["Ti", 0.9387, 0.6532, 0.8659], ["O", 0.0684, 0.2266, 0.9028], ["O", 0.4227, 0.5707, 0.9008], ["O", 0.7726, 0.7705, 0.6838], ["O", 0.0661, 0.7376, 0.5528], ["Ti", 0.1206, 0.6286, 0.5167], ["O", 0.2405, 0.6856, 0.9035], ["O", 0.0177, 0.5773, 0.823], ["O", 0.0722, 0.9019, 0.6901], ["Ti", 0.0591, 0.0044, 0.8174], ["O", 0.3566, 0.3824, 0.9792], ["Al", 0.0303, 0.3911, 0.9139], ["O", 0.6431, 0.1805, 0.7632], ["O", 0.8763, 0.8882, 0.9806], ["Ti", 0.7104, 0.7191, 0.9041], ["O", 0.9768, 0.6401, 0.6691], ["O", 0.6857, 0.0548, 0.9661], ["Ti", 0.9128, 0.1772, 0.8866], ["O", 0.014, 0.3838, 0.6694], ["O", 0.6808, 0.8542, 0.8486], ["Ti", 0.1298, 0.8437, 0.7487], ["O", 0.2573, 0.4245, 0.8231], ["O", 0.9795, 0.9994, 0.4902], ["O", 0.568, 0.3838, 0.7355], ["O", 0.9085, 0.3579, 0.88], ["O", 0.06, 0.7701, 0.8718], ["O", 0.538, 0.4697, 0.8066], ["O", 0.847, 0.7092, 0.8097], ["Ti", 0.6488, 0.7565, 0.7175], ["O", 0.5068, 0.9963, 0.7218], ["Ti", 0.4047, 0.3223, 0.626], ["O", 0.7512, 0.2155, 0.9024], ["O", 0.5833, 0.0057, 0.477], ["O", 0.9051, 0.526, 0.7422], ["Ti", 0.7739, 0.249, 0.543], ["O", 0.6287, 0.2162, 0.5637], ["Ti", 0.9624, 0.6439, 0.7738], ["O", 0.6743, 0.8575, 0.7609], ["Ti", 0.6437, 0.3745, 0.6822], ["O", 0.9581, 0.7889, 0.7418], ["O", 0.6504, 0.0087, 0.6362], ["O", 0.7642, 0.0271, 0.7908], ["Ti", 0.2119, 0.3449, 0.5511], ["O", 0.3044, 0.0459, 0.9478], ["O", 0.165, 0.8692, 0.8067], ["O", 0.5497, 0.512, 0.9673], ["O", 0.7093, 0.2866, 0.4856], ["O", 0.063, 0.0123, 0.7579], ["Ti", 0.832, 0.9586, 0.5014], ["O", 0.1289, 0.198, 0.7124], ["O", 0.7454, 0.6233, 0.4784], ["Ti", 0.2225, 0.5436, 0.781], ["Ti", 0.9831, 0.8618, 0.5741], ["O", 0.1047, 0.9619, 0.9469], ["Ti", 0.309, 0.2657, 0.8396], ["O", 0.7055, 0.6756, 0.9582], ["O", 0.2219, 0.2617, 0.5029], ["O", 0.7728, 0.439, 0.9469], ["Ti", 0.759, 0.4155, 0.8933], ["O", 0.7268, 0.3041, 0.82], ["O", 0.5105, 0.9774, 0.8101], ["Ti", 0.9987, 0.8936, 0.912], ["Ti", 0.7692, 0.1034, 0.6509], ["O", 0.5274, 0.4091, 0.6473], ["Ti", 0.5007, 0.0288, 0.6155], ["Ti", 0.5814, 0.311, 0.7939], ["Ti", 0.9999, 0.156, 0.5848], ["O", 0.8411, 0.1615, 0.6047], ["O", 0.1367, 0.1583, 0.9802], ["O", 0.5244, 0.2536, 0.9516], ["Al", 0.3974, 0.7285, 0.9106], ["O", 0.4469, 0.1721, 0.6304], ["O", 0.598, 0.394, 0.89], ["Ti", 0.7193, 0.467, 0.4945], ["O", 0.4489, 0.2416, 0.8128], ["Ti", 0.9172, 0.5025, 0.6871], ["Ti", 0.4796, 0.4255, 0.924], ["Ti", 0.0273, 0.052, 0.699], ["Ti", 0.6008, 0.0172, 0.7677], ["Ti", 0.2839, 0.5154, 0.8723], ["O", 0.7667, 0.4191, 0.5439], ["O", 0.2288, 0.6965, 0.4842], ["O", 0.1678, 0.4669, 0.9064], ["O", 0.3976, 0.9338, 0.6432], ["Ti", 0.932, 0.7903, 0.6795], ["O", 0.2751, 0.3347, 0.6583], ["O", 0.1303, 0.6717, 0.759], ["O", 0.5593, 0.4815, 0.488], ["O", 0.1719, 0.4954, 0.5429], ["O", 0.3638, 0.3644, 0.8848], ["O", 0.1706, 0.2071, 0.8048], ["O", 0.699, 0.2294, 0.6748], ["O", 0.9418, 0.2298, 0.54], ["O", 0.9912, 0.3577, 0.9652], ["Al", 0.2153, 0.7767, 0.8524], ["O", 0.5495, 0.0371, 0.8929], ["O", 0.9287, 0.1454, 0.8315], ["O", 0.5512, 0.7718, 0.8995], ["O", 0.3626, 0.8379, 0.8682], ["O", 0.2597, 0.6391, 0.8284], ["O", 0.3596, 0.3897, 0.4485], ["O", 0.4026, 0.775, 0.9631], ["O", 0.6396, 0.618, 0.7435], ["O", 0.1312, 0.4198, 0.7568], ["O", 0.7649, 0.4727, 0.6728], ["O", 0.7489, 0.0903, 0.5184], ["O", 0.3557, 0.3533, 0.5737], ["Ti", 0.8089, 0.1871, 0.7914], ["O", 0.845, 0.8687, 0.5471], ["O", 0.8529, 0.411, 0.4516], ["Ti", 0.5142, 0.5267, 0.7573], ["O", 0.1234, 0.273, 0.5942], ["O", 0.0468, 0.0103, 0.5716], ["Ti", 0.7866, 0.8631, 0.8084], ["O", 0.2751, 0.8605, 0.7263], ["O", 0.8689, 0.0383, 0.6908], ["O", 0.0356, 0.7506, 0.9517], ["O", 0.456, 0.2001, 0.4983], ["O", 0.9853, 0.5613, 0.9095], ["O", 0.9069, 0.0313, 0.9087], ["Ti", 0.1253, 0.2766, 0.6584], ["Al", 0.1199, 0.6252, 0.933], ["O", 0.0496, 0.1307, 0.647], ["O", 0.2878, 0.1457, 0.8747], ["O", 0.7645, 0.5823, 0.878], ["O", 0.3564, 0.5541, 0.7512], ["Ti", 0.1805, 0.0987, 0.9134], ["O", 0.8555, 0.7866, 0.898], ["O", 0.9229, 0.2443, 0.7581], ["Ti", 0.6253, 0.1425, 0.9263], ["Ti", 0.0883, 0.2704, 0.7624], ["Ti", 0.5686, 0.1102, 0.523], ["O", 0.9341, 0.9189, 0.8254], ["O", 0.8088, 0.8591, 0.4583], ["O", 0.1114, 0.9954, 0.8727]]}, "definitions": "The barrier for holes is the channel's valence edge less the insulator's, and that for electrons is the insulator's conduction edge less the channel's. By our own rule, the glass's valence edge passes over one filled level for every 20 anions, which in oxides usually puts it 0.2 to 0.7 eV under the highest, and with nitrogen can put it further. Its conduction edge passes over up to as many empty levels that are spread over fewer than ten atoms.", "run_times": ["r²SCAN and HSE06 on the channel's crystal in our DFT code (8 atoms): 44 s on 16 vCPUs (Intel Xeon).", "melt, quench and vibrations of the glass with PET-MAD, 6 runs (106 atoms): 2,330 to 3,290 s each on 4 vCPUs (AMD EPYC).", "r²SCAN relaxation of the glass in our DFT code, 6 runs (106 atoms): 191 to 702 s each on 16 vCPUs (AMD EPYC, Intel Xeon).", "levels of the glass in our DFT code, once with HSE06 and twice with dielectric-dependent PBE0, 6 runs (106 atoms): 245 to 395 s each on 16 vCPUs (AMD EPYC).", "melt and quench of the insulator on the channel with PET-MAD, 10 runs (231 atoms): 935 to 1,271 s each on 16 vCPUs (AMD EPYC).", "r²SCAN relaxation of the stack in our DFT code, 10 runs (231 atoms): 268 to 1,085 s each on 16 vCPUs (AMD EPYC, Intel Xeon)."]}